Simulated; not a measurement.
{"formula": "ZrRhAu", "space_group": "P6_3/mmc", "property": "Mössbauer parameters", "of": {"nucleus": "197Au"}, "method": {"name": "r²SCAN", "program": "dft", "known_error": "Those of linear gold(I) were 11 to 38% too small, and those of square-planar gold(III) up to 1.9 mm/s off, most of all where the measured one is near zero."}, "notes": ["Spin–orbit coupling is left out, which can move the gradients at and beside Au. In our tests it moved some heavy elements' by next to nothing, and Bi's in Bi₂Se₃ by over half.", "The line was fitted to shifts from −1.47 to +2.45 mm/s, so one outside that range may be further off."], "values": {"sites": {"Au": {"isomer_shift_mm_per_s": null, "quadrupole_splitting_mm_per_s": -0.68, "Vzz_1e21_V_per_m2": -6.38, "asymmetry": 0, "Vzz_axis": "along c (towards a neighbouring Au)"}}}, "structure": {"cell": {"a": 4.698, "c": 5.455}, "sites": [["Zr", "2c", "1/3", "2/3", 0.25], ["Rh", "2d", "1/3", "2/3", 0.75], ["Au", "2a", 0, 0, 0]], "relaxed_in": "r²SCAN", "starting_structure": "a calculated one from the Alexandria database"}, "ground_state": {"method": "r²SCAN", "program": "dft", "energy_above_hull_meV_per_atom": 88, "magnetic_order": "none"}, "notes_on_the_results": {"notes": ["The parameters are for atoms at rest. Velocities are for the γ ray of 77.3 keV. The splitting has the sign of eQVzz, for the ground level's tabulated quadrupole moment Q of +547 mb (Stone, IAEA, INDC(NDS)-0833, 2021).", "At Au the isomer shift comes out as +2.87 mm/s.", "By Löwdin's projections in the DFT code, Au's d orbitals hold 9.59 electrons, and dxy + dx²−y² − (dxz + dyz)/2 − dz² is +0.01, with z along the axis of Vzz. These counts move charge from anions to cations, so they compare only between sites with like neighbours, and to about 0.03 electron. A positive imbalance makes Vzz more positive, but uneven p orbitals, which aren't counted, often outweigh it.", "The isomer shift is against a source in Pt, from the density at the nucleus by a straight line that is fitted to the measured shifts of 12 sites. It misses those by nearly a fifth of their range, so the shift isn't given as a value."]}, "run_times": {"this_property": ["r²SCAN single point with electric field gradients (6 atoms, 4,500 k-points): 52 s on 4 vCPUs (Intel Xeon).", "r²SCAN single point with electric field gradients on a coarser k-mesh as a check (6 atoms, 2,352 k-points): 28 s on 4 vCPUs (Intel Xeon).", "r²SCAN single point (6 atoms, 1,089 k-points): 16 s on 4 vCPUs (Intel Xeon).", "Together these used 6.4 vCPU-minutes."]}}